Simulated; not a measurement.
{"material": "amorphous C₇₅B₂₀Si₅ at 2.945 g/cm³", "nominal_atomic_percent": {"B": 20.0, "C": 75.0, "Si": 5.0}, "how_its_cells_were_made": "Learned potentials (NEPs) cooled 6 melts of about 100 atoms (starting temperature 4700 to 5000 K) at 11 to 170 K/ps, at the stated density. Of several coolings of each, the amorphous one of lowest energy was annealed by the learned potential PET-MAD. The amorphous ones were 4 from NEP89. VASP, in r²SCAN+rVV10 without spin, then relaxed each glass's atoms at 0 K. Springs hindered gas molecules from forming while it was hot. The density is an input. So fast a quench leaves far more dangling bonds than a real film has, and the composition may really crystallise or unmix.", "cell": "Number 2 of 4. One cell's values scatter about the glass's.", "atoms_in_the_cell": {"B": 20, "C": 75, "Si": 5}, "structure": {"method": "A learned potential's quench, last relaxed in r²SCAN+rVV10 by our DFT code.", "cubic_cell_side_angstrom": 8.917, "positions_angstrom": {"B": [[4.85, 3.14, 8.4], [6.15, 4.59, 2.01], [5.15, 3.73, 3.4], [5.8, 6.45, 2.12], [6.37, 1.35, 5.47], [2.15, 2.69, 2.25], [3.28, 7.43, 6.42], [8.65, 3.8, 1.2], [4.67, 2.62, 1.2], [1.7, 7.13, 1.88], [5.47, 4.86, 4.69], [7.27, 7.39, 0.92], [7.85, 3.19, 3.6], [1.41, 4.43, 7.92], [3.7, 3.51, 7.28], [7.32, 6.2, 7.22], [2.53, 1.32, 6.53], [1.38, 7.81, 4.92], [7.17, 5.82, 3.69], [6.92, 5.75, 0.92]], "C": [[0.88, 1.8, 2.44], [6.29, 7.08, 3.51], [4.24, 8.54, 7.89], [4.31, 6.1, 4.64], [4.38, 4.71, 8.1], [5.57, 0.2, 1.3], [0.86, 6.95, 7.11], [0.31, 2.18, 6.67], [2.37, 5.14, 6.0], [8.43, 7.17, 6.46], [4.62, 2.59, 4.17], [5.67, 4.44, 6.17], [0.93, 1.29, 3.91], [1.95, 8.64, 1.53], [7.11, 4.57, 6.76], [8.01, 8.64, 6.71], [0.93, 0.75, 1.26], [1.08, 4.33, 0.6], [1.91, 0.21, 4.39], [7.77, 2.03, 8.65], [6.82, 8.78, 5.75], [7.88, 6.43, 8.8], [1.38, 2.64, 4.56], [4.65, 4.07, 1.98], [2.08, 5.39, 4.49], [3.38, 0.61, 4.3], [4.35, 8.6, 6.42], [7.15, 8.3, 3.27], [1.26, 1.42, 8.82], [4.42, 8.5, 2.1], [8.44, 0.27, 1.19], [6.1, 1.48, 1.64], [3.7, 5.98, 6.09], [6.67, 4.35, 3.57], [0.22, 2.02, 8.14], [3.47, 1.82, 1.98], [5.14, 7.41, 4.43], [2.44, 1.15, 8.12], [3.09, 6.25, 2.34], [7.21, 4.3, 0.94], [3.28, 0.37, 1.44], [3.4, 0.36, 8.75], [0.26, 7.08, 2.53], [5.17, 7.5, 8.37], [3.55, 1.89, 3.51], [8.78, 7.33, 4.91], [8.56, 0.92, 4.65], [8.73, 6.19, 3.7], [1.71, 2.56, 6.04], [4.98, 3.09, 6.58], [2.16, 4.04, 1.5], [3.11, 5.94, 3.79], [3.39, 4.86, 1.52], [1.48, 0.21, 6.0], [4.94, 2.0, 5.55], [0.1, 0.75, 6.11], [5.78, 6.76, 7.11], [0.37, 3.76, 4.3], [8.49, 2.58, 2.17], [4.32, 7.03, 1.79], [3.86, 0.94, 5.75], [7.86, 8.49, 4.53], [3.85, 5.44, 0.22], [7.45, 1.94, 4.56], [1.85, 7.77, 6.46], [4.52, 8.7, 3.67], [7.6, 1.63, 1.27], [6.14, 8.35, 0.25], [5.6, 7.85, 5.93], [8.12, 8.03, 2.14], [0.77, 5.07, 4.03], [2.31, 3.74, 6.74], [1.31, 5.57, 6.99], [4.34, 6.7, 0.38], [4.88, 5.5, 6.92]], "Si": [[0.82, 6.29, 0.01], [7.62, 0.17, 8.42], [6.07, 0.95, 3.4], [6.73, 3.5, 8.26], [8.18, 3.45, 5.82]]}}, "density": {"method": "It's an input.", "g_per_cm3": 2.94}, "pressure": {"method": "The static pressure at that density, in r²SCAN+rVV10 by our DFT code.", "known_error": "It was within 1.5 GPa of VASP's in 19 films. It depends on the quench, and isn't a prediction of a deposited film's stress.", "gpa": 8.0}, "thermal_conductivity": {"method": "Calculated by the harmonic theory of Allen and Feldman, in r²SCAN+rVV10 without spin, by our plane-wave PAW DFT code. That relaxed the cell's atoms again at its volume, to 0.003 eV/Å, and found its force constants by perturbation theory, at 500 eV and the k-point (¼, ¼, ¼). They were interpolated to 4×4×4 wavevectors. The long-ranged forces of the Born charges are left out in this cell, where the filled and empty levels at that k-point, which may be a defect's, lie within 0.5 eV, and the levels there are smeared by 0.05 eV. A mode's diffusivity sums its couplings to the others by the heat flux, and we gave that sum's delta function a Gaussian's standard deviation of 2.7 meV, which is four spacings of the lower half of the modes. The modes have Bose–Einstein statistics, and the structure is frozen at every temperature. Anharmonicity, the long free paths of sound waves, any electrons' heat and a film's interfaces are left out.", "known_error": "It failed its check, and can read far too low. For 17 films of silicon nitride, silicon and carbon at room temperature, it gave a median 0.7 of the measured value, and 0.4 to 1.0 for eight in ten. It told them apart no better than one constant does. Hydrogenated silicon came out at a third of the measured value, and a bulk diamond-like carbon at under a tenth. Three carbon films read 0.8 to 1.5 at room temperature, and 0.4 to 0.9 at 100 K.", "cautions": ["Some of these results are doubtful; see the notes after them."], "at_300_k_w_per_m_k": 1.81, "along_x_y_and_z_at_300_k_w_per_m_k": [1.88, 1.76, 1.78], "by_temperature_w_per_m_k": {"100 K": 0.426, "150 K": 0.798, "200 K": 1.18, "250 K": 1.52, "300 K": 1.81, "400 K": 2.23, "500 K": 2.5, "600 K": 2.68}, "notes_on_the_results": {"cautions": ["In this cell, halving or doubling the Gaussian changes the value at 300 K by 12%.", "In this cell, halving or doubling the Gaussian changes the value at 100 K by 37%."]}}, "notes_on_the_results": {"remarks": ["2 of the 6 melts ended with crystallites or stacked layers, and are left out."]}, "run_times": ["r²SCAN+rVV10 relaxation, perturbation theory and Allen–Feldman sums in our DFT code (100 atoms): 283 s on 16 vCPUs (AMD EPYC)."]}